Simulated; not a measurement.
{"series": "Loss of a proton from Zn(II) with 1 × ethylenediaminetetraacetate, at a net charge of q", "what_changes": "the net charge q, by protons", "about": "These values are gathered from the members' own records, and the series may have further members that aren't given here. A pair of members is compared in the methods that have both. The methods disagree on it if two put it in opposite orders, each by more than any stated margin, and it's otherwise too close to tell if one is within that margin. Signs are counted likewise. A percentage is null where the mean size is within the margin. Agreement between methods doesn't show that they're right.", "quantities": [{"quantity": "pKa, with 12 outer waters", "methods_and_checks": ["Single points in def2-TZVPD and SMD water, with any CCSD(T) in a local approximation (DLPNO) and near its basis limit, on B3LYP-D4's structures and vibrations of the lowest forms that a learned potential proposed, at 25 °C. Any CCSD(T) has ωB97M-V's outer waters. All methods share their arrangements, which scatter by about 6 kJ/mol a solute, so small differences between members may be chance. Against 183 pKa values of complexes and oxoacids that were measured, or follow from measured constants, ωB97M-V's values with 12 outer waters were 1.6 powers of ten off on average (26% of their mean size), with a mean error of −0.3. The other methods' average misses were: PBE0-D3(BJ) 2.2, r²SCAN-D4 2.6, CCSD(T) 2.1 (on 81). Between like-charged cases that differ only in the ion or the ligand, the 1548 changes were off by 55% of their measured mean size, and 90% of the 1221 of a power of ten or more had the right sign. Within one oxidation state, the 563 changes were off by 80% of their measured mean size, and 85% of the 362 of a power of ten or more had the right sign. The check of ωB97M-V, whose marks were 2 powers of ten, 50% and 85%, was missed. "], "members": [{"member": "q = −1", "note": "[Zn(C₁₀H₁₃N₂O₈)]⁻ ⇌ [Zn(C₁₀H₁₂N₂O₈)]²⁻ + H⁺.", "ωB97M-V": 5.8, "PBE0-D3(BJ)": 4.7, "r²SCAN-D4": 4.8}, {"member": "q = −2", "note": "[Zn(C₁₀H₁₂N₂O₈)]²⁻ + H₂O ⇌ [Zn(C₁₀H₁₂N₂O₈)(OH)]³⁻ + H⁺.", "ωB97M-V": 12.4, "PBE0-D3(BJ)": 12.6, "r²SCAN-D4": 11.2}], "agreement": {"margin": 0.5, "all methods": {"on_each_member's_sign": {"agree": 2, "disagree": 0}, "on_each_pair's_order": {"agree": 1, "disagree": 0}}, "PBE0-D3(BJ) against ωB97M-V": {"on_each_member's_sign": {"agree": 2, "disagree": 0}, "on_each_pair's_order": {"agree": 1, "disagree": 0}, "mean_difference": -0.45, "mean_absolute_difference_as_percent_of_the_mean_size": 7.1, "mean_absolute_difference_in_changes_between_members_as_percent_of_their_mean_size": 19.7}, "r²SCAN-D4 against ωB97M-V": {"on_each_member's_sign": {"agree": 2, "disagree": 0}, "on_each_pair's_order": {"agree": 1, "disagree": 0}, "mean_difference": -1.1, "mean_absolute_difference_as_percent_of_the_mean_size": 12.1, "mean_absolute_difference_in_changes_between_members_as_percent_of_their_mean_size": 3.0}}}, {"quantity": "pKa, with no outer waters", "methods_and_checks": ["Single points in def2-TZVPD and SMD water, with any CCSD(T) in a local approximation (DLPNO) and near its basis limit, on B3LYP-D4's structures and vibrations of the lowest forms that a learned potential proposed, at 25 °C. Each species' form was chosen by ωB97M-V, allowing for outer waters, and so needn't be its lowest without them, or in another method. Against 184 pKa values of complexes and oxoacids that were measured, or follow from measured constants, ωB97M-V's values with no outer waters were 3.7 powers of ten off on average (61% of their mean size), with a mean error of −1.6. The other methods' average misses were: PBE0-D3(BJ) 3.7, r²SCAN-D4 3.6, LC-ωPBE-D3(BJ) 3.8, CCSD(T) 4.3 (on 98). Between like-charged cases that differ only in the ion or the ligand, the 1583 changes were off by 91% of their measured mean size, and 87% of the 1256 of a power of ten or more had the right sign. Within one oxidation state, the 564 changes were off by 118% of their measured mean size, and 85% of the 363 of a power of ten or more had the right sign. The check of ωB97M-V, whose marks were 2 powers of ten, 50% and 85%, was missed. "], "members": [{"member": "q = −1", "note": "[Zn(C₁₀H₁₃N₂O₈)]⁻ ⇌ [Zn(C₁₀H₁₂N₂O₈)]²⁻ + H⁺.", "ωB97M-V": 1.5, "PBE0-D3(BJ)": 4.1, "r²SCAN-D4": 2.7, "LC-ωPBE-D3(BJ)": 4.2}, {"member": "q = −2", "note": "[Zn(C₁₀H₁₂N₂O₈)]²⁻ + H₂O ⇌ [Zn(C₁₀H₁₂N₂O₈)(OH)]³⁻ + H⁺.", "ωB97M-V": 18.3, "PBE0-D3(BJ)": 21.6, "r²SCAN-D4": 19.8, "LC-ωPBE-D3(BJ)": 22.1}], "agreement": {"margin": 0.5, "all methods": {"on_each_member's_sign": {"agree": 2, "disagree": 0}, "on_each_pair's_order": {"agree": 1, "disagree": 0}}, "PBE0-D3(BJ) against ωB97M-V": {"on_each_member's_sign": {"agree": 2, "disagree": 0}, "on_each_pair's_order": {"agree": 1, "disagree": 0}, "mean_difference": 2.95, "mean_absolute_difference_as_percent_of_the_mean_size": 29.8, "mean_absolute_difference_in_changes_between_members_as_percent_of_their_mean_size": 4.2}, "r²SCAN-D4 against ωB97M-V": {"on_each_member's_sign": {"agree": 2, "disagree": 0}, "on_each_pair's_order": {"agree": 1, "disagree": 0}, "mean_difference": 1.35, "mean_absolute_difference_as_percent_of_the_mean_size": 13.6, "mean_absolute_difference_in_changes_between_members_as_percent_of_their_mean_size": 1.8}, "LC-ωPBE-D3(BJ) against ωB97M-V": {"on_each_member's_sign": {"agree": 2, "disagree": 0}, "on_each_pair's_order": {"agree": 1, "disagree": 0}, "mean_difference": 3.25, "mean_absolute_difference_as_percent_of_the_mean_size": 32.8, "mean_absolute_difference_in_changes_between_members_as_percent_of_their_mean_size": 6.5}}}]}